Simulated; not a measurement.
{"formula": "Ca3Ga2P4", "space_group": "C2/c", "property": "dielectric response", "method": {"name": "r²SCAN perturbation theory, at 0 K", "program": "dft", "known_error": "In our tests against measurements, in r²SCAN, electronic permittivities of main-group and closed-shell compounds were typically 4% too high (65 crystals), and static ones under 20 were 4% off (85, mostly measured at room temperature)."}, "notes": ["In our tests on crystals that have gaps under 1.5 eV and no Pb or Bi, the electronic permittivity was up to 40% off.", "The indices and the reflectance, at normal incidence, hold well below the gap and above the vibrations, and the polarisability is by Clausius and Mossotti's relation. A single permittivity is a mean over directions, and the single index and the reflectance follow from the mean electronic permittivity. The principal indices are listed lowest first, and the birefringence is their spread.", "Tensors have x along a and y in the plane of a and b, and a Born tensor is that of the atom at its site's listed position, with a row for each direction of the field. An element's sites are numbered in the structure's order.", "The listed frequencies are harmonic, at Γ and transverse, with each degenerate set given once. Stability away from Γ wasn't calculated.", "The remaining notes are on the crystal's structure and ground state.", "The gap in r²SCAN is typically 20 to 30% too narrow, by our tests."], "caution": "Some of these results are doubtful; see the notes after them.", "structure": {"cell": {"a": 12.619, "b": 9.851, "c": 6.454, "beta": 91.02}, "sites": [["Ca", "4e", 0, 0.1004, 0.25], ["Ca", "8f", 0.1215, 0.3728, 0.9759], ["Ga", "8f", 0.2026, 0.1213, 0.5918], ["P", "8f", 0.1141, 0.3279, 0.4785], ["P", "8f", 0.1539, 0.088, 0.9382]], "relaxed_in": "r²SCAN", "starting_structure": "a calculated one from the Materials Project"}, "values": {"static_permittivity": 18.6, "electronic_permittivity": 8.63, "ionic_permittivity": 9.97, "refractive_index": 2.94, "principal_refractive_indices": [2.819, 2.964, 3.027], "birefringence": 0.208, "reflectance_below_the_gap": 0.242, "electronic_polarisability_Å3_per_formula_unit": 34.4, "static_permittivity_tensor": [[15.4, 0, -0.8], [0, 16.5, 0], [-0.8, 0, 23.9]], "electronic_permittivity_tensor": [[8.21, 0, -0.39], [0, 9.16, 0], [-0.39, 0, 8.53]], "born_charges_e": [{"site": "Ca1", "mean": 2.35, "tensor": [[3.02, 0, 0.08], [0, 1.78, 0], [-0.5, 0, 2.24]]}, {"site": "Ca2", "mean": 2.52, "tensor": [[2.46, 0.27, -0.01], [0.31, 2.91, 0.06], [0.11, 0.23, 2.17]]}, {"site": "Ga", "mean": 2.28, "tensor": [[1.89, 0.15, -0.28], [0.52, 2.73, -0.48], [-0.3, 0.12, 2.21]]}, {"site": "P1", "mean": -3.06, "tensor": [[-3.3, 0.17, -0.08], [-0.06, -3.36, 0.24], [-0.05, 0.17, -2.54]]}, {"site": "P2", "mean": -2.9, "tensor": [[-2.57, 0.14, 0.33], [-0.07, -3.17, 0.12], [0.48, 0.16, -2.97]]}], "infrared_active_frequencies_cm-1": [87, 98, 102, 117, 130, 132, 150, 170, 171, 175, 180, 192, 218, 224, 232, 235, 271, 281, 291, 294, 321, 334, 354, 368], "permittivity_that_each_adds": [3.45, 0.0, 0.06, 0.04, 0.01, 0.0, 0.06, 0.12, 0.61, 0.33, 0.35, 0.0, 0.07, 0.01, 0.37, 1.32, 1.49, 0.27, 0.55, 0.05, 0.21, 0.21, 0.31, 0.06], "other_optical_frequencies_cm-1": [77, 95, 95, 117, 119, 129, 139, 141, 151, 153, 155, 173, 175, 185, 191, 203, 229, 244, 252, 276, 278, 303, 316, 329, 335, 358, 377], "highest_polar_longitudinal_frequency_cm-1": 387}, "ground_state": {"method": "r²SCAN", "program": "dft", "energy_above_hull_meV_per_atom": 0, "magnetic_order": "none"}, "notes_on_the_results": {"notes": ["The k-mesh may be coarse for the vibrations. It wasn't refined further, since a small error in their forces would change the static permittivity by under 4%.", "The least direct gap is only 1.41 eV in r²SCAN, whose gaps are usually too narrow, so the electronic permittivity and the figures that follow from it may be too large. In our tests r²SCAN's ε∞ was 7% above measurement in GaAs, but 29% in Cu₂O, whose band edge has d states.", "Of the 9.97 that the ions add to the mean permittivity, 3.45 comes from the vibration at 87 cm⁻¹ (kinetic energy 79% Ca and 11% Ga), 1.49 from that at 271 cm⁻¹ (77% P and 17% Ga) and 1.32 from that at 235 cm⁻¹ (62% P and 33% Ca). The polar vibrations' mean frequency, weighted by what each adds and taken over inverse squares, is 130 cm⁻¹.", "The lowest optical vibration's kinetic energy is 97% Ca, and the highest one's 85% P.", "The structure's symmetry forbids piezoelectricity."]}, "run_times": {"this_property": ["r²SCAN DFPT Γ-point phonons, permittivity and Born charges with their ground state (18 atoms, 72 k-points, further k-points of its own for the field's response): 3.2 min on 16 vCPUs (AMD EPYC)."]}}